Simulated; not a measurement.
{"series": "A free film of polar orthorhombic (Pca2₁) ZrO2 with (011) faces, 8 layers of cations thick, with its lattice free", "what_changes": "what cancels the polarisation's bound charge", "about": "These values are gathered from the members' own records, and the series may have further members that aren't given here. A pair of members is compared in the methods that have both. The methods disagree on it if two put it in opposite orders, each by more than any stated margin, and it's otherwise too close to tell if one is within that margin. Signs are counted likewise. A percentage is null where the mean size is within the margin. Agreement between methods doesn't show that they're right.", "quantities": [{"quantity": "the film's gap, in eV", "methods_and_checks": [{"for": ["nothing"], "about": "Single points, in VASP unless another code is named, on r²SCAN+rVV10 structures that the learned potential PET-MAD searched, at 0 K with static nuclei. One-shot HSE06 is HSE06's energy and levels on r²SCAN+rVV10's orbitals, without self-consistency. The crystals' ionisation energies in HSE06, one-shot or self-consistent, against 9 from photoemission on oxides and GaN: 7% off on average (our mark is 10%), and 3 are too large in size; the changes between them are 71% off (mark 50%), and 24 of 27 go the right way. This missed our marks. A search with twice the effort, from another seed, found a lower form, by over 0.02 J/m², in 0 of 40 bare films that keep their phase. The largest gain was 0.00 J/m², or 0% of their mean surface energy. The records give the forms so found, but a film with no such start may have missed as much. One-shot gaps are wider than self-consistent ones by 10% in TiO2, 32% in CeO2, and within 5% of them in our other compounds that had both."}, {"for": ["1 × (OH⁻ added on the polarisation's positive face and H⁺ added on its negative one)"], "about": "Single points, in VASP unless another code is named, on r²SCAN+rVV10 structures that the learned potential PET-MAD searched, at 0 K with static nuclei. One-shot HSE06 is HSE06's energy and levels on r²SCAN+rVV10's orbitals, without self-consistency. The crystals' ionisation energies in HSE06, one-shot or self-consistent, against 9 from photoemission on oxides and GaN: 7% off on average (our mark is 10%), and 3 are too large in size; the changes between them are 71% off (mark 50%), and 24 of 27 go the right way. This missed our marks. A search with twice the effort, from another seed, found a lower form, by over 0.02 J/m², in 3 of 34 films with an ending or moved ions that keep their phase. The largest gain was 0.09 J/m², or 8% of their mean surface energy. The records give the forms so found, but a film with no such start may have missed as much. With hydrogen on the faces, the levels depend on which of several nearly tied arrangements is lowest. In 33 of our first 94 watered films with several forms, those within 0.1 eV of each other differed by over 0.5 eV in the vacuum's step, and by up to 1.9 eV, or 30% of an ionisation energy. One-shot gaps are wider than self-consistent ones by 10% in TiO2, 32% in CeO2, and within 5% of them in our other compounds that had both."}], "members": [{"member": "nothing", "note": "It has left its phase, as it was cut.", "r²SCAN+rVV10": 4.4, "one-shot HSE06": 5.59, "HSE06": 5.5}, {"member": "1 × (OH⁻ added on the polarisation's positive face and H⁺ added on its negative one)", "r²SCAN+rVV10": 4.14, "one-shot HSE06": 5.34, "HSE06": 5.16}], "agreement": {"margin": 0.05, "all methods": {"on_each_member's_sign": {"agree": 2, "disagree": 0}, "on_each_pair's_order": {"agree": 1, "disagree": 0}}, "one-shot HSE06 against r²SCAN+rVV10": {"on_each_member's_sign": {"agree": 2, "disagree": 0}, "on_each_pair's_order": {"agree": 1, "disagree": 0}, "mean_difference": 1.19, "mean_absolute_difference_as_percent_of_the_mean_size": 28.0, "mean_absolute_difference_in_changes_between_members_as_percent_of_their_mean_size": 3.8}, "HSE06 against r²SCAN+rVV10": {"on_each_member's_sign": {"agree": 2, "disagree": 0}, "on_each_pair's_order": {"agree": 1, "disagree": 0}, "mean_difference": 1.06, "mean_absolute_difference_as_percent_of_the_mean_size": 24.8, "mean_absolute_difference_in_changes_between_members_as_percent_of_their_mean_size": 30.8}}}, {"quantity": "the mean strain of the free lattice, in per cent", "methods_and_checks": [{"for": ["nothing"], "about": "Single points, in VASP unless another code is named, on r²SCAN+rVV10 structures that the learned potential PET-MAD searched, at 0 K with static nuclei. One-shot HSE06 is HSE06's energy and levels on r²SCAN+rVV10's orbitals, without self-consistency. It hasn't been checked against measurements. A search with twice the effort, from another seed, found a lower form, by over 0.02 J/m², in 0 of 40 bare films that keep their phase. The largest gain was 0.00 J/m², or 0% of their mean surface energy. The records give the forms so found, but a film with no such start may have missed as much."}, {"for": ["1 × (OH⁻ added on the polarisation's positive face and H⁺ added on its negative one)"], "about": "Single points, in VASP unless another code is named, on r²SCAN+rVV10 structures that the learned potential PET-MAD searched, at 0 K with static nuclei. One-shot HSE06 is HSE06's energy and levels on r²SCAN+rVV10's orbitals, without self-consistency. It hasn't been checked against measurements. A search with twice the effort, from another seed, found a lower form, by over 0.02 J/m², in 3 of 34 films with an ending or moved ions that keep their phase. The largest gain was 0.09 J/m², or 8% of their mean surface energy. The records give the forms so found, but a film with no such start may have missed as much."}], "members": [{"member": "nothing", "note": "It has left its phase, as it was cut.", "r²SCAN+rVV10": -1.24}, {"member": "1 × (OH⁻ added on the polarisation's positive face and H⁺ added on its negative one)", "r²SCAN+rVV10": -0.85}]}, {"quantity": "the vacuum's level beside the polarisation's negative face, over that beside its positive one, in eV", "methods_and_checks": [{"for": ["nothing"], "about": "Single points, in VASP unless another code is named, on r²SCAN+rVV10 structures that the learned potential PET-MAD searched, at 0 K with static nuclei. One-shot HSE06 is HSE06's energy and levels on r²SCAN+rVV10's orbitals, without self-consistency. It hasn't been checked against measurements. A search with twice the effort, from another seed, found a lower form, by over 0.02 J/m², in 0 of 40 bare films that keep their phase. The largest gain was 0.00 J/m², or 0% of their mean surface energy. The records give the forms so found, but a film with no such start may have missed as much."}, {"for": ["1 × (OH⁻ added on the polarisation's positive face and H⁺ added on its negative one)"], "about": "Single points, in VASP unless another code is named, on r²SCAN+rVV10 structures that the learned potential PET-MAD searched, at 0 K with static nuclei. One-shot HSE06 is HSE06's energy and levels on r²SCAN+rVV10's orbitals, without self-consistency. It hasn't been checked against measurements. A search with twice the effort, from another seed, found a lower form, by over 0.02 J/m², in 3 of 34 films with an ending or moved ions that keep their phase. The largest gain was 0.09 J/m², or 8% of their mean surface energy. The records give the forms so found, but a film with no such start may have missed as much. With hydrogen on the faces, the levels depend on which of several nearly tied arrangements is lowest. In 33 of our first 94 watered films with several forms, those within 0.1 eV of each other differed by over 0.5 eV in the vacuum's step, and by up to 1.9 eV, or 30% of an ionisation energy."}], "members": [{"member": "nothing", "note": "It has left its phase, as it was cut.", "r²SCAN+rVV10": 0.0, "r²SCAN": 0.0, "PBEsol": 0.0, "LDA": 0.0}, {"member": "1 × (OH⁻ added on the polarisation's positive face and H⁺ added on its negative one)", "r²SCAN+rVV10": -0.85, "r²SCAN": -0.86, "PBEsol": -0.73, "LDA": -0.69}], "agreement": {"margin": 0.05, "all methods": {"on_each_member's_sign": {"agree": 1, "disagree": 0, "too_close_to_tell": 1}, "on_each_pair's_order": {"agree": 1, "disagree": 0}}, "r²SCAN against r²SCAN+rVV10": {"on_each_member's_sign": {"agree": 1, "disagree": 0, "too_close_to_tell": 1}, "on_each_pair's_order": {"agree": 1, "disagree": 0}, "mean_difference": -0.005, "mean_absolute_difference_as_percent_of_the_mean_size": 1.2, "mean_absolute_difference_in_changes_between_members_as_percent_of_their_mean_size": 1.2}, "PBEsol against r²SCAN+rVV10": {"on_each_member's_sign": {"agree": 1, "disagree": 0, "too_close_to_tell": 1}, "on_each_pair's_order": {"agree": 1, "disagree": 0}, "mean_difference": 0.06, "mean_absolute_difference_as_percent_of_the_mean_size": 14.1, "mean_absolute_difference_in_changes_between_members_as_percent_of_their_mean_size": 14.1}, "LDA against r²SCAN+rVV10": {"on_each_member's_sign": {"agree": 1, "disagree": 0, "too_close_to_tell": 1}, "on_each_pair's_order": {"agree": 1, "disagree": 0}, "mean_difference": 0.08, "mean_absolute_difference_as_percent_of_the_mean_size": 18.8, "mean_absolute_difference_in_changes_between_members_as_percent_of_their_mean_size": 18.8}}}]}